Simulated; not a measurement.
{"formula": "MnAl2I2Br6", "space_group": "C2/m", "property": "relaxed structure and formation energy", "method": {"name": "r²SCAN+U+rVV10 (U = 1.7 eV on Mn)", "program": "dft", "known_error": "On oxides and halides with a U in our tests, it missed measured formation enthalpies by 0.03 eV per atom and volumes by 2% on average. Its competing phases and elements may have used any of our builds. Put on one zero, their energies agreed within 0.13 meV per atom in nine of ten, but about one magnetic run in fifty ended in another state."}, "notes": ["A learned potential took the relaxation's first steps, and DFT finished it. No distortion of lower symmetry was looked for, except any that an order of spins or orbitals brings, so the crystal may be unstable against one.", "The values with spin–orbit coupling rest on a further run, with no atom moved and the spins started along c. All the others leave it out.", "The hull is built from a list of measured and predicted phases of these elements, in the same method. Most of those were relaxed by a learned potential and then loosely by DFT, which in a few left the potential's cell as it was.", "The energies of the metals with a U, and of O₂, F₂ and Cl₂, each have a shift that is fitted to measured formation enthalpies.", "A label such as Br1 counts that element's sites, in the structure's order.", "Our list of phases has no other structure of this formula, so none was compared.", "Its gap is called direct or indirect in the zone of the magnetic cell, which is twice as large as the crystal's primitive cell and folds its bands.", "In our tests on five chlorides and bromides, the gap in r²SCAN with a U was up to 1.5 eV too narrow.", "With spin–orbit coupling a gap in r²SCAN+U+rVV10 is usually too narrow, so it needn't be nearer the real one than the gap without.", "r²SCAN+U+rVV10 can choose the wrong magnetic order, or give one to a crystal that really has none."], "caution": "Some of these results are doubtful; see the notes after them.", "structure": {"cell": {"a": 12.808, "b": 9.107, "c": 6.289, "beta": 93.19}, "sites": [["Mn", "2a", 0, 0, 0], ["Al", "4i", 0.1889, 0, 0.63], ["I", "4i", 0.3767, 0, 0.7505], ["Br", "4i", 0.1801, 0, 0.2591], ["Br", "8j", 0.0949, 0.1986, 0.7595]], "relaxed_in": "r²SCAN+U+rVV10 (U = 1.7 eV on Mn)", "before_relaxation": {"source": "a calculated one from the Open Quantum Materials Database", "space_group": "C2/m", "cell": {"a": 12.882, "b": 10.454, "c": 6.4, "beta": 93.8}, "sites": [["Mn", "2a", 0, 0, 0], ["Al", "4i", 0.1901, 0, 0.644], ["I", "4i", 0.3775, 0, 0.7671], ["Br", "4i", 0.1787, 0, 0.2761], ["Br", "8j", 0.0949, 0.174, 0.7736]]}}, "values": {"formation_energy_eV_per_atom": -1.128, "energy_above_hull_meV_per_atom": 9, "band_gap_eV": 3.72, "gap_is_direct": true, "least_direct_gap_eV": 3.72, "density_g_per_cm3": 3.82, "volume_Å3_per_atom": 33.29, "magnetic_order": "antiferromagnetic", "kind_of_order_is_decided_in_this_method": false, "net_moment_μB_per_formula_unit": 0.0, "formation_energy_with_spin_orbit_eV_per_atom": -1.12, "band_gap_with_spin_orbit_eV": 3.53, "dimensions_of_bonding": 1, "is_polar": false, "nearest_neighbours_Å": {"Al–Br": 2.33, "Al–I": 2.48, "Mn–Br": 2.69}, "neighbours": {"Mn": "6 Br (4 at 2.69 and 2 at 2.75 Å) [MnBr₆ octahedron, angles 84 to 96°]", "Al": "3 Br (1 at 2.33 and 2 at 2.34 Å) and 1 I at 2.48 Å [AlBr₃I tetrahedron, angles 101 to 114°]", "I": "1 Al at 2.48 Å", "Br1": "1 Al at 2.33 Å and 1 Mn at 2.75 Å (Al–Br–Mn 126°)", "Br2": "1 Al at 2.34 Å and 1 Mn at 2.69 Å (Al–Br–Mn 86°)"}, "shortest_distances_of_other_pairs_Å": {"Mn–Al": 3.45}, "lowest_mixture_of_other_formulas": [{"formula": "AlBr3", "space_group": "C2/m", "share_of_atoms": 0.727, "formation_energy_eV_per_atom": -1.246, "structure_is_by_analogy": true}, {"formula": "MnI2", "space_group": "P-3m1", "share_of_atoms": 0.273, "formation_energy_eV_per_atom": -0.848, "structure_is_from": "the Materials Project"}], "energy_above_that_mixture_meV_per_atom": 9}, "notes_on_the_results": {"notes": ["The lowest orders that were compared lie within 1 meV per magnetic atom of each other, so in this method the crystal would order only below about 10 K, if at all, unless other pairs of spins couple more strongly.", "Through its 6 Br, Mn shares edges with 2 Al, and corners with 2 Al. Through its 1 I and 3 Br, Al shares an edge with 1 Mn, and a corner with 1 Mn.", "The strongest bonds, judged by their lengths, form chains, and the shortest contact between those is I–Br at 3.91 Å.", "The formation energy is relative to Mn's fitted energy, fcc Al, solid I₂ and solid Br₂.", "The AlBr₃ in the mixture lies 26 meV per atom below a measured form, which is in space group P2_1/c (COD 1557154).", "The magnetic order is undecided, since the lowest states are too close to rank with confidence.", "The gap depends on the order: in r²SCAN+U+rVV10 and on the same k-points, another state, with a net moment of 5.0 μB per formula unit, has a gap that is 0.16 eV narrower.", "Occupations of the d shells' natural orbitals, out of 1 for each spin, with U = 1.7 eV on Mn: Mn, majority 1.00 × 5 and minority 0.11, 0.09, 0.02 × 3."]}, "run_times": {"relaxation_and_ground_state": ["The learned potential PET-OMat, first guess at the structure, which DFT may not use (11 atoms): 10 s on 4 vCPUs (AMD EPYC).", "r²SCAN+U+rVV10 single point, 6 runs (11 atoms, spin-polarised): from 19 s (24 k-points) to 23 s (36 k-points, light settings) on 4 vCPUs (Intel Xeon), summing to 2.1 min.", "r²SCAN+U+rVV10 single point, 9 runs (spin-polarised, light settings): from 5 s (22 atoms, 15 k-points) to 23 s (22 atoms, 32 k-points) on 16 vCPUs, summing to 2.2 min.", "r²SCAN+U+rVV10 relaxation, 5 runs (spin-polarised): from 8 s (11 atoms, 24 k-points, 2 steps) to 43 s (11 atoms, 120 k-points, 2 steps) on 16 vCPUs, summing to 1.9 min.", "r²SCAN+U+rVV10 single point with band energies, 3 runs (22 atoms, spin-polarised): from 13 s (16 k-points, bands at 9 k-points) to 51 s (4×4×4 k-mesh, bands at 46 k-points) on 16 vCPUs, summing to 91 s.", "r²SCAN+U+rVV10+SOC single point with band energies, 2 runs (22 atoms, 16 k-points): 55 s (bands at 9 k-points) and 77 s (with a search for the band edges over many further k-points) on 16 vCPUs (Intel Xeon).", "Together these used 2.2 vCPU-hours."]}}